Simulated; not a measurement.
{"formula": "RbLi2InCl6", "space_group": "R-3", "property": "refractive index and optical absorption", "method": {"name": "r²SCAN+rVV10 by independent particles, moved to HSE06's gap, without excitons, local fields, phonons or spin–orbit coupling", "program": "dft", "known_error": "In our tests on 54 crystals with direct gaps over 1.2 eV, it missed the refractive index measured below the gap by 3% on average, while Abbe numbers were about a quarter too high, and absorption near the edge was often only half the measured."}, "notes": ["The onsets rest on HSE06's gap, which is too narrow in such halides, and leave out excitons, which lower a real edge and so take back part of that error. In our tests on five, that gap lay from 1.5 eV under the measured edge of absorption to 0.3 above it.", "The remaining notes are on the crystal's structure and ground state.", "The gap of a halide in r²SCAN+rVV10 is typically 25 to 35% too narrow, by our tests."], "structure": {"cell": {"a": 6.374, "c": 23.213}, "sites": [["Rb", "3a", 0, 0, 0], ["Li", "6c", 0, 0, 0.1706], ["In", "3b", 0, 0, 0.5], ["Cl", "18f", 0.0017, 0.329, 0.4392]], "relaxed_in": "r²SCAN+rVV10", "starting_structure": "a calculated one from the Alexandria database"}, "values": {"refractive_index_at_long_wavelengths": 1.64, "electronic_permittivity": 2.7, "refractive_index_at_589_nm": 1.66, "refractive_index_at_589_nm_by_polarisation": {"across c": 1.67, "along c": 1.66}, "birefringence_at_long_wavelengths": 0.01, "birefringence_at_589_nm": 0.012, "abbe_number": 42, "onset_of_direct_absorption_at_1_per_μm_eV": 5.48, "onset_above_band_gap_eV": 0.06, "onset_of_direct_absorption_at_10_per_μm_eV": 5.71, "direct_absorption_at_589_nm_per_μm": 0, "efficiency_of_an_ideal_solar_cell_0.5_μm_thick_by_direct_absorption_percent": 0.0}, "ground_state": {"method": "r²SCAN+rVV10", "program": "dft", "energy_above_hull_meV_per_atom": 15, "magnetic_order": "none"}, "notes_on_the_results": {"notes": ["Every transition is moved up by 0.80 eV, which makes the least direct gap 5.48 eV, as in HSE06. The band gap in HSE06 is 5.42 eV, and without phonons nothing is absorbed between the two.", "The transition across r²SCAN+rVV10's least direct gap, at Γ, is allowed: its Kane energy 2|p|²/m is 2.93 eV, as a mean over polarisations (4.4 across c and 0.00 along c). That is summed over the 2 transitions within about 0.03 eV of the lowest.", "Some polarisation reaches 1 per μm at 5.48 eV, and at 5.74 eV all of them do, a spread of 0.26 eV. By axis, it is first reached at 5.48 eV across c and 5.74 eV along c.", "Up to 12 eV, the mean ε₂, smoothed by 0.1 eV, has peaks of 0.94 at 6.0 eV, 1.0 at 6.7 eV, 3.3 at 8.0 eV and 3.8 at 9.7 eV."]}, "run_times": {"this_property": ["HSE06 single point with band energies (10 atoms, 25 k-points, bands at 6 k-points): 15 s on 16 vCPUs (Intel Xeon).", "r²SCAN+rVV10 single point with independent-particle optics (10 atoms, 81 k-points, 85 bands, k·p interpolation between the k-points): 68 s on 4 vCPUs (Intel Xeon).", "r²SCAN+rVV10 single point with independent-particle optics (10 atoms, 81 k-points, 1 k-point for the optics, 28 empty bands): 50 s on 4 vCPUs (Intel Xeon).", "Together these used 12 vCPU-minutes."]}}